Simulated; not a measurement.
{"formula": "PdPt9Zn2", "space_group": "P4/mmm", "property": "relaxed structure and formation energy", "method": {"name": "r²SCAN", "program": "our DFT code", "known_error": "On alloys and other crystals with few anions or none in our tests, it missed measured formation enthalpies by 0.05 eV per atom and volumes by 1.5% on average. Its competing phases and elements may have used any of our builds. Put on one zero, their energies agreed within 0.13 meV per atom in nine of ten, but about one magnetic run in fifty ended in another state."}, "notes": ["A learned potential took the relaxation's first steps, and DFT finished it. No distortion of lower symmetry was looked for, except any that an order of spins or orbitals brings, so the crystal may be unstable against one.", "The values with spin–orbit coupling rest on a further run, with no atom moved. All the others leave it out. In our tests on six compounds, our DFT code and VASP differed by 0.01 eV per atom on average in the coupling's effect on the formation energy.", "The hull is built from a list of measured and predicted phases of these elements, in the same method. Most of those were relaxed by a learned potential and then loosely by DFT, which in a few left the potential's cell as it was.", "In our tests the cohesive energies of 22 transition metals missed by 0.4 eV per atom on average, and a compound carries its elements' errors in proportion.", "The states at the Fermi level are averaged over about 0.1 eV.", "A label such as Pt1 counts that element's sites, in the structure's order.", "The formation energy is relative to fcc Pd (ferromagnetic in r²SCAN, unlike the real metal; the moments lower that metal by about 10 meV per Pd atom), fcc Pt and hcp Zn.", "Our list of phases has no other structure of this formula, so none was compared."], "values": {"formation_energy_eV_per_atom": -0.273, "energy_above_hull_meV_per_atom": 0, "cohesive_energy_eV_per_atom": 5.12, "band_gap_eV": 0.0, "states_at_fermi_level_per_eV_per_atom": 0.8, "unenhanced_sommerfeld_coefficient_mJ_per_K2_per_mol_of_atoms": 1.89, "density_g_per_cm3": 18.52, "volume_Å3_per_atom": 14.89, "magnetic_order": "none", "formation_energy_with_spin_orbit_eV_per_atom": -0.253, "band_gap_with_spin_orbit_eV": 0.0, "states_at_fermi_level_with_spin_orbit_per_eV_per_atom": 0.84, "dimensions_of_bonding": 3, "is_polar": false, "nearest_neighbours_Å": {"Pt–Zn": 2.73, "Pt–Pt": 2.74, "Pd–Pt": 2.77}, "neighbours": {"Pd": "12 Pt (4 at 2.77 and 8 at 2.79 Å) [cuboctahedron]", "Pt1": "4 Pd at 2.77 Å and 8 Pt at 2.79 Å [cuboctahedron]", "Pt2": "8 Pt (4 at 2.74 and 4 at 2.77 Å) and 4 Zn at 2.75 Å [cuboctahedron]", "Pt3": "8 Pt at 2.74 Å and 4 Zn at 2.77 Å [cuboctahedron]", "Pt4": "2 Zn at 2.73 Å, 8 Pt (2 at 2.74, 4 at 2.77 and 2 at 2.79 Å) and 2 Pd at 2.79 Å [cuboctahedron]", "Zn": "12 Pt (4 at 2.73, 4 at 2.75 and 4 at 2.77 Å) [cuboctahedron]"}, "shortest_distances_of_other_pairs_Å": {"Zn–Zn": 3.86, "Pd–Zn": 3.9, "Pd–Pd": 3.92}, "lowest_mixture_of_other_formulas": [{"formula": "PdPt12Zn3", "space_group": "P4/mmm", "share_of_atoms": 0.444, "formation_energy_eV_per_atom": -0.296, "structure_is_from": "Alexandria"}, {"formula": "Pt5Zn", "space_group": "Cmmm", "share_of_atoms": 0.333, "formation_energy_eV_per_atom": -0.267, "structure_is_from": "Alexandria"}, {"formula": "Pd2Pt5Zn", "space_group": "I4/mmm", "share_of_atoms": 0.222, "formation_energy_eV_per_atom": -0.222, "structure_is_from": "Alexandria"}], "energy_above_that_mixture_meV_per_atom": -3}, "structure": {"cell": {"a": 3.915, "c": 11.659}, "sites": [["Pd", "1a", 0, 0, 0], ["Pt", "1c", 0.5, 0.5, 0], ["Pt", "2e", 0, 0.5, 0.5], ["Pt", "2h", 0.5, 0.5, 0.3351], ["Pt", "4i", 0, 0.5, 0.1705], ["Zn", "2g", 0, 0, 0.3343]], "relaxed_in": "r²SCAN", "before_relaxation": {"source": "a calculated one from the Alexandria database", "space_group": "P4/mmm", "cell": {"a": 3.939, "c": 11.835}, "sites": [["Pd", "1a", 0, 0, 0], ["Pt", "1c", 0.5, 0.5, 0], ["Pt", "2e", 0, 0.5, 0.5], ["Pt", "2h", 0.5, 0.5, 0.3353], ["Pt", "4i", 0, 0.5, 0.1706], ["Zn", "2g", 0, 0, 0.3348]]}}, "notes_on_the_results": {"notes": ["The relaxed crystal is itself among the listed phases, one from Alexandria.", "No lower state came from starting with parallel or opposed spins."]}, "run_times": {"relaxation_and_ground_state": ["The learned potential PET-MAD, first guess at the structure, which DFT may not use (12 atoms): 12 s on 4 vCPUs (AMD EPYC).", "Our DFT code, r²SCAN single point, 11 runs (12 atoms): from 13 s (243 k-points, light settings) to 27 s (243 k-points, spin-polarised, light settings) on 4 vCPUs (AMD EPYC), summing to 4.2 min.", "Our DFT code, r²SCAN single point, 2 runs (12 atoms, 243 k-points, spin-polarised, light settings): 12 to 13 s each on 16 vCPUs (AMD EPYC).", "Our DFT code, r²SCAN relaxation, 2 runs (12 atoms): 11 s (196 k-points, 5 steps) and 12 s (486 k-points, 4 steps) on 16 vCPUs (AMD EPYC).", "Our DFT code, r²SCAN single point with band energies (12 atoms, 256 k-points, bands at 126 k-points): 12 s on 16 vCPUs (AMD EPYC).", "Our DFT code, r²SCAN single point with density of states (12 atoms, 128 k-points, 1,024-point k-mesh for the density of states): 33 s on 4 vCPUs (AMD EPYC).", "Our DFT code, r²SCAN+SOC single point with density of states (12 atoms, 128 k-points, 1,024-point k-mesh for the density of states): 32 s on 16 vCPUs (AMD EPYC).", "Together these used 44 vCPU-minutes."]}}